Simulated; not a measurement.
{"material": "amorphous Zn₅₇In₂₉Ga₁₄ oxide", "family": "amorphous oxide semiconductors", "design": {"base": "Zn", "second": "Ga", "second_percent": 14, "third": "In", "third_percent": 29, "fourth": null, "fourth_percent": 0}, "nominal_atomic_percent": {"Ga": 6.32, "In": 13.09, "O": 54.85, "Zn": 25.73}, "method": "One cell of this glass, which learned potentials quenched from the melt and DFT then relaxed. One cell's values scatter about the glass's. Springs kept the hot anions from pairing. So fast a quench leaves more disorder than a real glass has, and the composition may really crystallise or unmix. VASP then calculated the cells in r²SCAN+rVV10 at one k-point, without spin. A cell counts as relaxed if no force is over 0.15 eV/Å. A learned potential proposes how the ions follow a strain or a field, and directions in which it slides are pinned. That can leave one cell's modulus a fifth too high. The moduli are Voigt's averages, an upper bound. Neighbours are counted within 1.32 times the cation's usual distance to its three nearest anions, and their means are over the cations. The mean bond length averages each kind of bond's median. The formation energy is from the elements' crystals and molecules, whose runs had their own cutoff and k-meshes, with no correction. The electrons' responses are plain r²SCAN's. The spectrum is of independent electrons on a finer mesh, with the empty bands raised by HSE06's shift. Tauc's line is fitted where α is 30,000 to 200,000 per cm, and no gap is given where it ends well below the cells' lowest transitions. The index is at 633 nm, from ε∞ in a finite field, with that spectrum's dispersion.", "check_against_measurements": {"summary": "Against measurements on dense films and bulk glasses of oxides and oxynitrides, this method's mean error, and its root-mean-square error in a change, were: density 1% low and 5% (45 cases); Young's modulus 18% low and 21% (29 cases); index 1% high and 3% (34 cases); dielectric constant κ 3% low and 37% (76 cases); Tauc gap 13% low and 23% (31 cases, and 1 with no value). Over amorphous materials of all sorts, they were 1% high and 2% for 50 bond lengths, and 1% high and 13% for 53 coordination numbers. No formation energy or thermal conductivity was compared.", "properties": {"density": {"bar": "met", "least_change_taken_as_resolved": "12%"}, "Young's modulus": {"bar": "missed, with an error in a change of 21% (23% among films), against a bar of 11% and 64% for predicting no change", "least_change_taken_as_resolved": "26%"}, "refractive index": {"bar": "missed, with an error in a change of 4.1% among films, against a bar of 3.5% and 19% for predicting no change", "least_change_taken_as_resolved": "7%"}, "dielectric constant κ": {"bar": "missed, with an error in a change of 37% (45% among films), against a bar of 15% and 90% for predicting no change", "least_change_taken_as_resolved": "57%"}, "mean bond length": {"bar": "missed, with an error in a change of 2.7% among films, against a bar of 2% and 22% for predicting no change", "least_change_taken_as_resolved": "4%"}, "mean coordination number": {"bar": "missed, with an error in a change of 13% (15% among films), against a bar of 10% and 69% for predicting no change", "least_change_taken_as_resolved": "17%"}}}, "atoms_in_the_cell": {"Ga": 6, "In": 14, "O": 57, "Zn": 27}, "density_g_per_cm3": 5.963, "youngs_modulus_gpa": 95.341, "mean_coordination": 4.596, "mean_bond_length_angstrom": 2.032, "formation_energy_ev_per_atom": -1.675, "bulk_modulus_gpa": 115.202, "shear_modulus_gpa": 34.999, "failures": [], "structure_from_the_learned_potential": {"cubic_cell_side_angstrom": 10.976, "positions_angstrom": {"Ga": [[1.669, 10.173, 5.045], [0.656, 3.271, 2.38], [7.048, 1.023, 4.969], [6.286, 5.859, 4.327], [0.454, 7.912, 9.344], [8.856, 1.103, 2.56]], "In": [[8.704, 10.664, 0.045], [8.182, 3.377, 10.675], [7.273, 9.322, 7.825], [5.054, 3.905, 9.739], [10.65, 1.765, 5.063], [0.109, 10.806, 8.19], [9.587, 6.778, 6.618], [3.062, 2.109, 4.053], [3.013, 2.055, 7.997], [6.072, 3.339, 2.688], [3.429, 9.213, 8.406], [5.473, 0.052, 2.379], [8.178, 1.285, 8.008], [4.733, 10.723, 6.265]], "O": [[1.793, 0.404, 3.68], [4.179, 0.239, 8.291], [4.907, 4.35, 4.093], [1.172, 4.19, 7.332], [7.053, 7.799, 0.139], [10.637, 4.718, 1.863], [9.599, 7.419, 2.281], [10.422, 5.799, 4.848], [3.33, 7.046, 7.84], [1.122, 1.828, 1.065], [3.264, 5.192, 10.083], [2.539, 5.909, 5.42], [8.544, 5.489, 10.817], [9.023, 8.209, 5.217], [1.444, 9.454, 9.09], [9.173, 10.243, 7.508], [3.626, 1.619, 5.954], [4.174, 8.525, 10.258], [6.564, 6.682, 2.543], [8.428, 1.694, 0.815], [7.203, 9.995, 1.63], [3.894, 2.268, 10.127], [8.83, 0.506, 4.539], [9.91, 8.674, 10.268], [9.882, 10.624, 1.847], [10.122, 2.346, 3.146], [6.863, 2.489, 9.223], [7.749, 4.681, 3.947], [3.161, 6.73, 2.179], [4.331, 1.949, 2.431], [5.628, 10.892, 4.448], [9.728, 0.832, 9.537], [2.386, 3.987, 1.939], [0.782, 6.719, 10.753], [5.332, 8.824, 7.264], [1.19, 8.481, 4.4], [6.852, 0.203, 6.76], [1.457, 9.338, 1.315], [0.374, 7.372, 7.569], [7.067, 1.602, 3.082], [6.255, 4.029, 0.745], [4.036, 9.38, 2.477], [1.192, 1.526, 8.672], [8.126, 7.449, 8.089], [0.297, 10.945, 6.012], [6.156, 5.596, 6.264], [4.929, 7.14, 4.524], [2.87, 9.502, 6.256], [9.536, 2.427, 6.727], [5.995, 5.721, 9.467], [4.771, 10.902, 0.373], [8.841, 4.932, 7.299], [1.252, 3.135, 4.35], [7.059, 10.498, 9.594], [10.22, 3.619, 9.902], [4.142, 3.823, 7.733], [6.752, 2.664, 5.788]], "Zn": [[6.727, 5.943, 0.624], [10.488, 5.254, 0.026], [4.971, 7.766, 2.668], [9.376, 9.996, 5.596], [7.84, 8.207, 2.021], [10.414, 3.775, 7.972], [7.132, 5.715, 7.943], [1.009, 4.775, 5.475], [5.191, 3.752, 6.114], [3.249, 9.66, 0.619], [0.784, 0.105, 1.967], [5.96, 9.338, 10.887], [4.354, 6.748, 9.66], [5.405, 0.885, 9.757], [1.925, 7.519, 6.255], [8.226, 3.886, 5.765], [10.836, 8.247, 1.042], [3.086, 2.463, 0.879], [4.757, 7.089, 6.437], [8.524, 7.293, 9.996], [9.391, 5.355, 3.131], [0.214, 1.987, 10.325], [3.41, 5.665, 3.77], [2.61, 5.178, 8.092], [2.379, 5.618, 0.781], [2.324, 8.358, 2.819], [10.44, 7.688, 3.991]]}}, "structure_relaxed_by_dft": {"cubic_cell_side_angstrom": 10.941, "positions_angstrom": {"Ga": [[1.664, 10.13, 5.055], [0.661, 3.27, 2.399], [7.017, 1.025, 4.947], [6.274, 5.896, 4.322], [0.46, 7.886, 9.292], [8.819, 1.063, 2.554]], "In": [[8.671, 10.607, 0.036], [8.157, 3.362, 10.655], [7.268, 9.276, 7.803], [5.055, 3.877, 9.707], [10.615, 1.759, 5.048], [0.106, 10.777, 8.183], [9.565, 6.737, 6.593], [3.068, 2.029, 4.069], [3.001, 2.041, 7.994], [6.098, 3.368, 2.715], [3.406, 9.169, 8.39], [5.449, 0.057, 2.373], [8.148, 1.27, 8.0], [4.729, 10.663, 6.273]], "O": [[1.772, 0.388, 3.674], [4.156, 0.229, 8.287], [4.906, 4.424, 4.057], [1.176, 4.181, 7.292], [7.039, 7.801, 0.118], [10.647, 4.731, 1.858], [9.539, 7.385, 2.271], [10.39, 5.77, 4.826], [3.313, 6.998, 7.787], [1.169, 1.867, 1.092], [3.254, 5.158, 10.045], [2.592, 5.893, 5.22], [8.509, 5.47, 10.791], [8.957, 8.164, 5.207], [1.446, 9.438, 9.083], [9.153, 10.192, 7.495], [3.554, 1.553, 5.972], [4.138, 8.483, 10.241], [6.5, 6.627, 2.481], [8.411, 1.673, 0.806], [7.197, 9.982, 1.654], [3.866, 2.264, 10.104], [8.804, 0.488, 4.515], [9.879, 8.662, 10.216], [9.87, 10.562, 1.821], [10.086, 2.329, 3.129], [6.832, 2.49, 9.192], [7.73, 4.673, 3.922], [3.17, 6.734, 2.151], [4.326, 1.974, 2.445], [5.542, 10.918, 4.437], [9.701, 0.832, 9.524], [2.419, 4.062, 2.0], [0.786, 6.703, 10.711], [5.32, 8.792, 7.33], [1.159, 8.451, 4.392], [6.838, 0.197, 6.728], [1.44, 9.303, 1.311], [0.397, 7.344, 7.513], [7.038, 1.593, 3.059], [6.237, 3.981, 0.737], [4.002, 9.375, 2.488], [1.174, 1.539, 8.654], [8.12, 7.411, 8.058], [0.3, 10.922, 6.014], [6.144, 5.549, 6.266], [5.219, 7.394, 4.612], [2.88, 9.434, 6.238], [9.488, 2.403, 6.7], [5.983, 5.703, 9.459], [4.751, 10.872, 0.377], [8.824, 4.899, 7.292], [1.272, 3.112, 4.336], [7.04, 10.479, 9.557], [10.192, 3.609, 9.881], [4.124, 3.802, 7.716], [6.686, 2.676, 5.723]], "Zn": [[6.678, 5.926, 0.605], [10.451, 5.249, 0.019], [4.907, 7.729, 2.74], [9.35, 9.947, 5.581], [7.766, 8.164, 2.025], [10.388, 3.736, 7.945], [7.119, 5.682, 7.936], [1.039, 4.781, 5.445], [5.141, 3.779, 6.086], [3.227, 9.618, 0.628], [0.796, 0.111, 1.955], [5.919, 9.307, 10.856], [4.346, 6.724, 9.61], [5.39, 0.881, 9.734], [1.963, 7.446, 6.164], [8.176, 3.882, 5.752], [10.759, 8.267, 1.045], [3.119, 2.484, 0.908], [4.775, 7.08, 6.423], [8.503, 7.264, 9.961], [9.349, 5.356, 3.088], [0.226, 1.986, 10.32], [3.192, 5.314, 3.494], [2.593, 5.152, 8.095], [2.347, 5.69, 0.723], [2.305, 8.326, 2.829], [10.383, 7.668, 3.976]]}}, "run_times": ["melt and quench on the learned potential PET-MAD-S 1.6 (with VASP's single points, to correct its pressure), 6 runs (95 to 104 atoms): 2,630 to 4,720 s each on 16 vCPUs (AMD EPYC, Intel Xeon).", "r²SCAN+rVV10 relaxation in VASP, 6 runs (95 to 104 atoms): 711 to 4,732 s each on 16 vCPUs (AMD EPYC, Intel Xeon).", "r²SCAN response to a field in VASP, 4 runs (95 to 102 atoms): 3,367 to 5,200 s each on 16 vCPUs (AMD EPYC).", "r²SCAN+rVV10 force constants in VASP, 4 runs (95 to 102 atoms): 1,996 to 2,825 s each on 16 vCPUs (AMD EPYC).", "r²SCAN+rVV10 elastic constants in VASP, 6 runs (95 to 104 atoms): 2,986 to 5,714 s each on 16 vCPUs (AMD EPYC, Intel Xeon).", "HSE06 levels in VASP, 4 runs (95 to 102 atoms): 254 to 425 s each on 16 vCPUs (AMD EPYC, Intel Xeon).", "r²SCAN optical spectrum in VASP, 4 runs (95 to 102 atoms): 1,807 to 3,367 s each on 16 vCPUs (AMD EPYC)."]}